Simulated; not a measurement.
{"material": "ZrO2 with Sr on 3.12% of the cation sites and compensating vacancies on 1.56% of the O sites, as a (111) film at -1% biaxial strain", "wanted": "its permittivity, stiffness and piezoelectric constants", "series": ["Fluorite oxides with 1 Sr on cation sites and 1 anion vacancy, in a cell of 32 formula units, as a (111) film at -1% strain: the host changes", "ZrO2 with 1 Sr on cation sites and 1 anion vacancy, in a cell of 32 formula units, as a (111) film: the strain changes", "ZrO2 with 1 X on cation sites and 1 anion vacancy, in a cell of 32 formula units, as a (111) film at -1% strain: the element X changes"], "method": "Plane-wave PAW DFT in our DFT code, at 0 K, in a neutral periodic cell of 32 formula units, Zr31SrO63, with a smooth cutoff centred at 570 eV (510 in HSE06). Structures were searched with the learned potential PET-MAD, and relaxed on the forces of r²SCAN+rVV10. The cations are in one fixed quasi-random arrangement. Vacancies and guest anions are on the lowest sites that a search of each stress-free phase found. The search for the tetragonal phase leans against forms in which Hf and Zr lose their eighth bond, so such a form can lie lower. The film is a bulk cell with no surfaces, whose plane is held at this strain from the same composition's stress-free polar phase (positive is tensile). It can stretch and shear out of that plane. The other phases are clamped to that plane, each in the lowest of the orientations that fit it best. One that wasn't found may last in an orientation that fits less well. Values in r²SCAN, PBEsol and LDA are each relaxed again in that functional, on its own lattice. Gaps are between the last filled and the first empty level on four k-points that include Γ, after a search for lower electronic states, and HSE06's are on the r²SCAN+rVV10 structures. Optical permittivities and Born charges are by perturbation theory, on k-points that our DFT code refines. The ions' harmonic response, the stiffness and the Berry phases are by finite differences on the k-point (¼, ¼, ¼).", "definitions": "Permittivities are relative and at fixed strain, stiffnesses are at fixed field, and piezoelectric constants are the proper ones. All are those of one domain, with no part from moving walls, hopping defects or a change of phase. Axes 1, 2 and 3 are x, y and z, which lie along or near each cell's a, b and c. In the polar phase a is the long axis, and c points along the polarisation as counted from the fluorite structure. The tetragonal phase has a cell like the fluorite's, and its fourfold axis is that of its largest shift, which is usually a. d33f is along the normal of the film, with the plane across it clamped. A mean is a third of the trace. Stiffnesses are the slopes of the stress in the strained state, and C13 is that of σ3. The effective polar frequency is that at which one vibration with all the Born charges' strength would give the ions' part of the permittivity. The shifts are means along axis 3, for a field or a strain along it, and linearity is tested only there. Coordinations are Hoppe's effective ones.", "known_errors": ["Mean errors of r²SCAN+rVV10 against measurements at room temperature, with marks that were set beforehand: monoclinic and polar fluorites' static permittivity, 17% on 4 values (mark 25%); bulk yttria-stabilised zirconia's static permittivity, 21% on 4 values (mark 20%) and 44% on 1 change with doping, which misses; doped tetragonal and cubic films' static permittivity, 41% on 6 values (mark 25%), which misses; yttria-stabilised zirconia's optical permittivity, 9% on 1 value (mark 10%).", "For HfO2 and its alloys alone, the sizes were off by these amounts: static permittivity −31 to +145% (8 values).", "For ZrO2 and its alloys alone, the sizes were off by these amounts: static permittivity −11 to +27% (6 values); optical permittivity +9% (1 value).", "Laboratories differ by up to about half on these permittivities. Stiffnesses, piezoelectric constants, strained films and uncompensated vacancies weren't checked against measurements.", "Against denser k-meshes, in one or two doped cells, the semilocal permittivities, stiffnesses and e33 moved by 0.2% at most, and the shears' e by under 2%, but the one k-point splits tetragonal HfO2's two equal principal values by up to 6%.", "In 16 polar cells VASP, along our DFT code's patterns of shifts, differed on average by 2.9% in the ions' part of ε33, 3.7% in e33 and 0.6% in C33.", "In 3 doped hafnias, the standard deviation between two or three quasi-random arrangements was 0 to 2% in the monoclinic phase's mean static permittivity, 1 to 5% in the polar one's, 18 to 39% in the tetragonal one's and 7 to 43% in e33.", "In 5 doped zirconias, the standard deviation between two or three quasi-random arrangements was 0 to 1% in the monoclinic phase's mean static permittivity, 1 to 10% in the polar one's, 2 to 7% in the tetragonal one's and 3 to 32% in e33."], "doubts": ["Some of these results are doubtful; see the notes after them."], "phases": {"polar orthorhombic (Pca2₁)": {"mean_static_permittivity": {"r²SCAN+rVV10": 24.5, "r²SCAN": 25.3, "PBEsol": 25.8, "LDA": 24.2}, "static_permittivity_normal_to_the_film": {"r²SCAN+rVV10": 25.5, "r²SCAN": 26.5, "PBEsol": 27.0, "LDA": 25.1}, "static_permittivity_11_22_33": {"r²SCAN+rVV10": [21.0, 25.3, 27.2], "r²SCAN": [21.6, 26.3, 27.9], "PBEsol": [22.2, 27.2, 28.0], "LDA": [20.8, 25.3, 26.6]}, "mean_optical_permittivity": {"r²SCAN+rVV10": 5.0, "r²SCAN": 4.97, "PBEsol": 5.45, "LDA": 5.43}, "e33_C_per_m2": {"r²SCAN+rVV10": -1.88, "r²SCAN": -1.61, "PBEsol": -1.75, "LDA": -2.1}, "e31_C_per_m2": {"r²SCAN+rVV10": -1.33, "r²SCAN": -1.52, "PBEsol": -1.22, "LDA": -0.94}, "e32_C_per_m2": {"r²SCAN+rVV10": -2.07, "r²SCAN": -2.01, "PBEsol": -1.94, "LDA": -1.95}, "e15_C_per_m2": {"r²SCAN+rVV10": -0.2, "r²SCAN": -0.24, "PBEsol": -0.2, "LDA": -0.12}, "e24_C_per_m2": {"r²SCAN+rVV10": 0.66, "r²SCAN": 0.67, "PBEsol": 0.7, "LDA": 0.71}, "d33f_pm_per_V": {"r²SCAN+rVV10": -3.65, "r²SCAN": -3.93, "PBEsol": -3.59, "LDA": -3.29}, "C11_C22_C33_GPa": {"r²SCAN+rVV10": [382, 365, 356], "r²SCAN": [365, 368, 365], "PBEsol": [369, 356, 348], "LDA": [400, 371, 353]}, "C23_C13_C12_GPa": {"r²SCAN+rVV10": [120, 118, 152], "r²SCAN": [123, 113, 144], "PBEsol": [121, 120, 151], "LDA": [125, 134, 169]}, "C44_C55_C66_GPa": {"r²SCAN+rVV10": [86, 87, 118], "r²SCAN": [84, 81, 114], "PBEsol": [80, 81, 112], "LDA": [85, 89, 120]}, "gap_eV": {"r²SCAN+rVV10": 3.97, "r²SCAN": 4.01, "PBEsol": 3.52, "LDA": 3.5, "HSE06": 5.08}, "lattice_constants_A": {"r²SCAN+rVV10": [5.259, 5.048, 5.088], "r²SCAN": [5.273, 5.059, 5.104], "PBEsol": [5.244, 5.038, 5.078], "LDA": [5.201, 5.004, 5.036]}, "what_explains_them_in_r²SCAN+rVV10": {"angles_deg": [89.3, 89.3, 89.3], "volume_per_cation_site_A3": 33.76, "density_g_per_cm3": 6.03, "by_element": {"Sr": {"coordination": 6.3, "bond_A": 2.437, "bader_charge_e": 1.59, "mean_born_charge_e": 2.66, "shift_against_O_pm_per_MV_per_cm": 0.86, "shift_against_O_pm_per_percent_of_strain": -2.43}, "Zr": {"coordination": 6.7, "bond_A": 2.137, "bader_charge_e": 2.68, "mean_born_charge_e": 5.35, "shift_against_O_pm_per_MV_per_cm": 0.94, "shift_against_O_pm_per_percent_of_strain": -1.31}, "O": {"coordination": 3.4, "bond_A": 2.138, "bader_charge_e": -1.35, "mean_born_charge_e": -2.67}}, "mean_stress_in_the_plane_GPa": -3.7, "anions'_mean_polar_shift_A": 0.29, "vacancies'_and_guest_anions'_sites": [{"what": "anion vacancy", "bonded_sites": ["Sr", "Zr", "Zr"], "nearest_dopant_A": 2.0}], "effective_polar_frequency_per_cm": 308, "ions'_part_of_the_permittivity_33": {"linear": 22.3, "between fields of ±1 MV/cm": 22.3}, "with_the_ions_clamped": {"e33_C_per_m2": 0.61, "C33_GPa": 420}, "ions'_part_of_e33_C_per_m2": {"linear": -2.49, "between strains of ±0.5%": -2.49}}, "second_code": {"method": "VASP 6.6.1, in r²SCAN+rVV10 at 600 eV on a shifted 2×2×2 k-mesh, from its own forces, stresses and Berry phases at our DFT code's structure, with the ions free only along our DFT code's patterns of shifts", "ions'_part_of_the_permittivity_33": {"our DFT code": 22.25, "VASP": 22.2}, "e33_C_per_m2": {"our DFT code": -1.88, "VASP": -1.91}, "C33_GPa": {"our DFT code": 356, "VASP": 356}}}, "tetragonal (P4₂/nmc)": {"orientation": "It has its fourfold axis at about 55° to the film's normal.", "mean_static_permittivity": {"r²SCAN+rVV10": 64.3, "r²SCAN": 43.2, "PBEsol": 71.2, "LDA": 42.9}, "static_permittivity_normal_to_the_film": {"r²SCAN+rVV10": 95.2, "r²SCAN": 42.2, "PBEsol": 105.5, "LDA": 50.4}, "static_permittivity's_principal_values": {"r²SCAN+rVV10": [22.1, 46.9, 123.8], "r²SCAN": [20.9, 51.5, 57.2], "PBEsol": [22.9, 50.6, 140.2], "LDA": [22.7, 41.9, 64.1]}, "mean_optical_permittivity": {"r²SCAN+rVV10": 5.04, "r²SCAN": 4.98, "PBEsol": 5.51, "LDA": 5.52}, "gap_eV": {"r²SCAN+rVV10": 4.44, "r²SCAN": 4.5, "PBEsol": 3.89, "LDA": 3.85, "HSE06": 5.57}, "lattice_constants_A": {"r²SCAN+rVV10": [5.2, 5.094, 5.093], "r²SCAN": [5.243, 5.114, 5.114], "PBEsol": [5.18, 5.081, 5.081], "LDA": [5.118, 5.042, 5.041]}, "share_of_Hf_and_Zr_with_eight_bonds_of_those_that_vacancies_allow": {"r²SCAN+rVV10": 0.92, "r²SCAN": 0.74, "PBEsol": 0.92, "LDA": 1.0}, "what_explains_them_in_r²SCAN+rVV10": {"angles_deg": [88.7, 89.9, 89.5], "volume_per_cation_site_A3": 33.71, "density_g_per_cm3": 6.04, "by_element": {"Sr": {"coordination": 6.9, "bond_A": 2.442, "bader_charge_e": 1.59, "mean_born_charge_e": 2.63, "shift_against_O_pm_per_MV_per_cm": 3.49}, "Zr": {"coordination": 6.6, "bond_A": 2.151, "bader_charge_e": 2.69, "mean_born_charge_e": 5.42, "shift_against_O_pm_per_MV_per_cm": 3.15}, "O": {"coordination": 3.3, "bond_A": 2.154, "bader_charge_e": -1.35, "mean_born_charge_e": -2.71}}, "mean_stress_in_the_plane_GPa": -1.0, "anions'_mean_tetragonal_shift_along_a_b_c_A": [0.25, 0.01, 0.01], "vacancies'_and_guest_anions'_sites": [{"what": "anion vacancy", "bonded_sites": ["Sr", "Zr", "Zr", "Zr"], "nearest_dopant_A": 2.1}], "effective_polar_frequency_per_cm": 177, "ions'_part_of_the_permittivity_33": {"linear": 80.7, "between fields of ±1 MV/cm": 76.2}}}, "monoclinic (P2₁/c)": {"not_found": "It relaxed to a structure nearer to the tetragonal phase. It ended 0.19 Å rms from the pure tetragonal phase, with 1 atom over 0.7 Å from its sites, and 9% of the way to the antipolar phase."}}, "changes": {"from": "ZrO2 with Sr on 3.12% of the cation sites and compensating vacancies on 1.56% of the O sites, as a (111) film at 0% biaxial strain", "the polar phase's static permittivity normal to the film": {"r²SCAN+rVV10": -0.1, "r²SCAN": 0.0, "PBEsol": 0.0, "LDA": -0.1, "methods_agree_on_the_sign": "too close to tell"}, "the polar phase's e33, in C/m²": {"r²SCAN+rVV10": -0.27, "r²SCAN": -0.21, "PBEsol": -0.26, "LDA": -0.34, "methods_agree_on_the_sign": "yes"}, "the polar phase's d33 with its plane clamped, in pm/V": {"r²SCAN+rVV10": -0.79, "r²SCAN": -0.82, "PBEsol": -0.87, "LDA": -0.94, "methods_agree_on_the_sign": "yes"}, "the tetragonal phase's static permittivity normal to the film, with its fourfold axis at about 55° to the film's normal": {"r²SCAN+rVV10": 45.0, "r²SCAN": -9.2, "PBEsol": 55.0, "LDA": 7.4, "methods_agree_on_the_sign": "no"}}, "r²SCAN+rVV10_structure_of_the_polar_phase": {"cell_A": [[10.517, 0.065, 0.067], [0.06, 10.095, 0.067], [0.06, 0.065, 10.177]], "fractional_positions": {"Sr": "0.9990 0.0124 0.0003", "Zr": "0.9822 0.9907 0.5012; 0.0131 0.7589 0.7543; 0.0134 0.7577 0.2500; 0.9851 0.4850 0.9980; 0.9825 0.4961 0.5026; 0.0142 0.2589 0.7431; 0.0109 0.2660 0.2696; 0.7657 0.9880 0.7479; 0.7648 0.9883 0.2480; 0.7383 0.7610 0.0021; 0.7336 0.7596 0.5004; 0.7647 0.4889 0.7511; 0.7640 0.4913 0.2477; 0.7297 0.2558 0.9997; 0.7291 0.2565 0.4988; 0.4828 0.9891 0.0005; 0.4820 0.9893 0.5009; 0.5169 0.7576 0.7518; 0.5156 0.7585 0.2517; 0.4894 0.4956 0.9989; 0.4841 0.4927 0.4979; 0.5166 0.2573 0.7484; 0.5140 0.2568 0.2505; 0.2625 0.9852 0.7540; 0.2627 0.9859 0.2539; 0.2342 0.7553 0.0000; 0.2310 0.7585 0.5014; 0.2646 0.4927 0.7457; 0.2639 0.4910 0.2465; 0.2527 0.2625 0.9885; 0.2364 0.2571 0.4971", "O": "0.8645 0.8512 0.8707; 0.8812 0.8514 0.6233; 0.8674 0.8560 0.3774; 0.8741 0.8405 0.1308; 0.9336 0.5830 0.8186; 0.8141 0.5897 0.5705; 0.9313 0.5866 0.3198; 0.8147 0.5811 0.0647; 0.8682 0.3469 0.8752; 0.8807 0.3555 0.6233; 0.8643 0.3558 0.3779; 0.8886 0.3462 0.1261; 0.9288 0.0890 0.7819; 0.8088 0.0832 0.5530; 0.9387 0.0854 0.3032; 0.8011 0.0925 0.0731; 0.6153 0.8942 0.8762; 0.6307 0.8933 0.6247; 0.6149 0.8927 0.3750; 0.6302 0.8950 0.1254; 0.6827 0.6578 0.8189; 0.5638 0.6600 0.5673; 0.6831 0.6580 0.3195; 0.5668 0.6601 0.0707; 0.6164 0.3938 0.8723; 0.6320 0.3936 0.6238; 0.6146 0.3933 0.3731; 0.6344 0.3919 0.1244; 0.6792 0.1572 0.8183; 0.5619 0.1580 0.5695; 0.6808 0.1596 0.3181; 0.5529 0.1616 0.0664; 0.3699 0.8535 0.8770; 0.3803 0.8542 0.6274; 0.3666 0.8523 0.3776; 0.3850 0.8555 0.1260; 0.4325 0.5905 0.8181; 0.3156 0.5894 0.5677; 0.4309 0.5869 0.3144; 0.3155 0.5838 0.0668; 0.3721 0.3592 0.8684; 0.3839 0.3537 0.6202; 0.3646 0.3551 0.3701; 0.3871 0.3564 0.1205; 0.4220 0.0955 0.8256; 0.3121 0.0889 0.5733; 0.4298 0.0883 0.3206; 0.2943 0.0856 0.0705; 0.1264 0.8802 0.8695; 0.1291 0.8961 0.6246; 0.1149 0.8925 0.3770; 0.1414 0.8769 0.1336; 0.1806 0.6520 0.8217; 0.0651 0.6591 0.5730; 0.1831 0.6560 0.3245; 0.0698 0.6432 0.0769; 0.1216 0.3902 0.8739; 0.1346 0.3919 0.6232; 0.1167 0.3991 0.3755; 0.1320 0.3575 0.1221; 0.1681 0.1490 0.8375; 0.0618 0.1664 0.5552; 0.1805 0.1586 0.3164"}}, "notes_on_the_results": {"doubts": ["In r²SCAN the tetragonal cell has distorted with the cell's own period, and only 74% of the Hf and Zr that could have eight bonds keep them. That can halve its permittivity. The other methods are in a less distorted form.", "The methods disagree widely on the tetragonal phase's mean static permittivity: from 42.9 to 71.2."]}, "run_times": ["one phase's search with PET-MAD, and its r²SCAN+rVV10 relaxations in our DFT code, 3 runs (95 atoms): 446 to 555 s each on 4 vCPUs (AMD EPYC).", "one phase's search with PET-MAD, and its r²SCAN+rVV10 relaxations in our DFT code, 3 runs (95 atoms): 570 to 1,305 s each on 8 vCPUs (AMD EPYC, Intel Xeon).", "one phase's r²SCAN+rVV10 relaxations in our DFT code as a clamped film, with starts and steps from PET-MAD, 3 runs (95 atoms): 121 to 819 s each on 8 vCPUs (Intel Xeon).", "r²SCAN+rVV10 relaxations and responses to fields and strains, for 2 phases, in our DFT code (95 atoms): 1,605 s on 16 vCPUs (AMD EPYC 9R45).", "the phases relaxed again in r²SCAN, in our DFT code, with steps from PET-MAD (95 atoms): 536 s on 8 vCPUs (AMD EPYC 9755).", "r²SCAN relaxations and responses to fields and strains, for 2 phases, in our DFT code (95 atoms): 1,472 s on 16 vCPUs (Intel Xeon 6975P-C).", "the phases relaxed again in PBEsol, in our DFT code, with steps from PET-MAD (95 atoms): 174 s on 8 vCPUs (Intel Xeon).", "PBEsol relaxations and responses to fields and strains, for 2 phases, in our DFT code (95 atoms): 1,039 s on 16 vCPUs (AMD EPYC 9755).", "the phases relaxed again in LDA, in our DFT code, with steps from PET-MAD (95 atoms): 123 s on 8 vCPUs (Intel Xeon).", "LDA relaxations and responses to fields and strains, for 2 phases, in our DFT code (95 atoms): 894 s on 16 vCPUs (Intel Xeon 6975P-C).", "HSE06 single points in our DFT code, with a search for lower electronic states (95 atoms): 402 s on 16 vCPUs (AMD EPYC)."]}